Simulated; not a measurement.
{"formula": "C6H12ClNO2", "space_group": "P2_1", "property": "spin–orbit splittings at the band edges", "method": {"name": "r²SCAN with spin–orbit coupling", "program": "dft", "known_error": "In our tests on 11 semiconductors with no atom heavier than tellurium, r²SCAN's split-off energies were typically 5% under the measured ones (in Carrier and Wei, arXiv:cond-mat/0403409), while its gaps are usually too narrow, and its spin splittings have had only one test against measurement (Sakano et al., arXiv:1205.3005)."}, "notes": ["The bands, and so the gap, were made self-consistent with spin–orbit coupling, with no atom moved.", "Coordinates of k are in the reciprocal axes of the conventional cell.", "The remaining notes are on the crystal's structure and ground state.", "In a crystal of molecules, the gap in r²SCAN+rVV10 was typically 35 to 45% narrower than by G₀W₀ in our tests."], "structure": {"cell": {"a": 7.132, "b": 6.982, "c": 7.729, "beta": 98.06}, "sites": [["C", "2a", 0.0353, 0, 0.2646], ["C", "2a", 0.0629, 0.5483, 0.5777], ["C", "2a", 0.0899, 0.5514, 0.9039], ["C", "2a", 0.2527, 0.4432, 0.5922], ["C", "2a", 0.3477, 0.4701, 0.4311], ["C", "2a", 0.3796, 0.4965, 0.7601], ["H", "2a", 0.0242, 0.0105, 0.5451], ["H", "2a", 0.0298, 0.5073, 0.0194], ["H", "2a", 0.071, 0.847, 0.2653], ["H", "2a", 0.0894, 0.7029, 0.5752], ["H", "2a", 0.118, 0.7052, 0.9106], ["H", "2a", 0.1677, 0.0794, 0.2691], ["H", "2a", 0.2242, 0.2886, 0.5961], ["H", "2a", 0.2636, 0.3073, 0.9177], ["H", "2a", 0.3644, 0.4927, 0.0257], ["H", "2a", 0.4147, 0.6488, 0.7643], ["H", "2a", 0.4142, 1.003, 0.6494], ["H", "2a", 0.4898, 0.9137, 0.2208], ["O", "2a", 0.2609, 0.465, 0.284], ["O", "2a", 0.466, 0.9943, 0.535], ["N", "2a", 0.2784, 0.4554, 0.9123], ["Cl", "2a", 0.3078, 0.0143, 0.8697]], "relaxed_in": "r²SCAN+rVV10", "starting_structure": "a measured one from the Crystallography Open Database"}, "values": {"r²SCAN_gap_without_the_coupling_eV": 5.48, "r²SCAN_gap_with_the_coupling_eV": 5.47, "valence_top_at": "near k = (0.5, 0.38, 0)", "conduction_bottom_at": "zone-boundary point k = (0, 0, 0.5)", "valence_spin_splitting_meV": 5, "conduction_spin_splitting_meV": 0, "conduction_spin_splitting_coefficient_α_eV_Å": "under 0.05"}, "ground_state": {"method": "r²SCAN+rVV10", "program": "dft", "energy_above_hull_meV_per_atom": 109, "magnetic_order": "none"}, "notes_on_the_results": {"notes": ["Without the coupling, neither edge is a threefold level that lies clear of the other bands, so no split-off energy is given.", "Spins at the valence edge: the band's two branches lie 5.1 meV apart. The edge lies 0.112 Å⁻¹ from the zone-boundary point k = (0.5, 0.5, 0), where time reversal makes them meet, and 30 meV higher than the band there. That is more than the splitting, so the edge has been moved by something else, and no linear coefficient describes it.", "Spins at the conduction edge: the band's two branches lie within 1 meV of each other. Near the zone-boundary point k = (0, 0, 0.5) they have no splitting that is linear in k, or one with a coefficient under 0.05 eV Å.", "The remaining notes are on the crystal's structure and ground state.", "Its volume ends 5% smaller than in the measured structure from which it began. The calculation leaves out thermal and zero-point expansion."]}, "run_times": {"this_property": ["r²SCAN single point (44 atoms, 24 k-points): 31 s on 4 vCPUs (Intel Xeon).", "r²SCAN single point (44 atoms, 120 k-points): 14 s on 16 vCPUs (AMD EPYC).", "r²SCAN single point with band energies, 3 runs (44 atoms, 24 k-points): from 7 s (bands at 17 k-points) to 18 s (bands at 86 k-points) on 16 vCPUs (AMD EPYC), summing to 35 s.", "r²SCAN+SOC single point with band energies (44 atoms, 24 k-points, with a search for the band edges over many further k-points): 55 s on 16 vCPUs (AMD EPYC).", "Together these used 30 vCPU-minutes."]}}